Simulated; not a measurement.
{"formula": "Hg3PI3", "space_group": "Pm", "property": "relaxed structure and formation energy", "method": {"name": "r²SCAN+rVV10", "program": "dft"}, "notes": ["The values with spin–orbit coupling rest on a further run, with no atom moved. All the others leave it out.", "The hull is built from a list of measured and predicted phases of these elements, in the same method. Most of those were relaxed by a learned potential and then loosely by DFT, which in a few left the potential's cell as it was.", "A label such as Hg1 counts that element's sites, in the structure's order.", "Our list of phases has no other structure of this formula, so none was compared.", "The gap in r²SCAN+rVV10 is typically 20 to 30% too narrow, by our tests.", "With spin–orbit coupling a gap in r²SCAN+rVV10 is usually too narrow, so it needn't be nearer the real one than the gap without."], "caution": "Some of these results are doubtful; see the notes after them.", "structure": {"cell": {"a": 7.391, "b": 4.534, "c": 7.206, "beta": 79.58}, "sites": [["Hg", "1a", 0, 0, 0], ["Hg", "1a", 0.5176, 0, 0.8834], ["Hg", "1b", 0.2249, 0.5, 0.6028], ["P", "1a", 0.2489, 0, 0.7306], ["I", "1a", 0.6607, 0, 0.221], ["I", "1b", 0.1922, 0.5, 0.2073], ["I", "1b", 0.7623, 0.5, 0.6959]], "relaxed_in": "r²SCAN+rVV10", "before_relaxation": {"source": "a calculated one, made by putting other elements into a structure from the Materials Project or the Crystallography Open Database and relaxing it with the learned potential PET-OMat", "space_group": "Pm", "cell": {"a": 7.565, "b": 4.576, "c": 7.84, "beta": 90.24}, "sites": [["Hg", "1a", 0, 0, 0], ["Hg", "1a", 0.4723, 0, 0.7906], ["Hg", "1b", 0.0852, 0.5, 0.6047], ["P", "1a", 0.151, 0, 0.722], ["I", "1a", 0.6486, 0, 0.1142], ["I", "1b", 0.1508, 0.5, 0.2236], ["I", "1b", 0.6576, 0.5, 0.6074]]}}, "values": {"formation_energy_eV_per_atom": -0.221, "energy_above_hull_meV_per_atom": 47, "cohesive_energy_eV_per_atom": 1.67, "band_gap_eV": 1.13, "gap_is_direct": true, "least_direct_gap_eV": 1.13, "density_g_per_cm3": 7.09, "volume_Å3_per_atom": 33.93, "magnetic_order": "none", "formation_energy_with_spin_orbit_eV_per_atom": -0.224, "band_gap_with_spin_orbit_eV": 1.01, "least_direct_gap_with_spin_orbit_eV": 1.01, "dimensions_of_bonding": 3, "is_polar": true, "nearest_neighbours_Å": {"Hg–P": 2.42, "Hg–I": 2.72}, "neighbours": {"Hg1": "1 P at 2.42 Å and 3 I (1 at 2.72 and 2 at 3.19 Å) [HgPI₃, with angles of 91, 92, 100 and 163°; 2 more I at 3.80 Å]", "Hg2": "1 P at 2.44 Å and 3 I (1 at 2.82 and 2 at 3.06 Å) [HgPI₃, with angles of 96, 105 and 148°]", "Hg3": "2 P at 2.47 Å (134° apart) and 2 I at 2.90 and 3.36 Å [HgP₂I₂, with angles of 86, 94, 113 and 134°]", "P": "4 Hg (1 at 2.42, 1 at 2.44 and 2 at 2.47 Å)", "I1": "2 Hg at 2.72 and 2.82 Å (87° apart)", "I2": "3 Hg (1 at 2.90 and 2 at 3.19 Å)", "I3": "3 Hg (2 at 3.06 and 1 at 3.36 Å)"}, "shortest_distances_of_other_pairs_Å": {"Hg–Hg": 3.77}, "lowest_mixture_of_other_formulas": [{"formula": "Hg4PI5", "space_group": "Cmce", "share_of_atoms": 0.536, "formation_energy_eV_per_atom": -0.293, "structure_is_by_analogy": true}, {"formula": "Hg9P5I6", "space_group": "P2_1/c", "share_of_atoms": 0.357, "formation_energy_eV_per_atom": -0.22, "structure_is_from": "the Materials Project"}, {"formula": "HgI", "space_group": "I4/mmm", "share_of_atoms": 0.107, "formation_energy_eV_per_atom": -0.295, "structure_is_from": "the Materials Project"}], "energy_above_that_mixture_meV_per_atom": 47}, "notes_on_the_results": {"notes": ["DFT reaches this structure both by itself and after a learned potential has taken the relaxation's first steps. No distortion of lower symmetry was looked for, except any that an order of spins or orbitals brings, so the crystal may be unstable against one.", "The crystal's relaxation moved far from the starting structure.", "Through their 1 P and 3 I, Hg1 and Hg2 each share corners with 8 Hg (Hg–P/I–Hg 87 to 126°). Through its 2 P and 2 I, Hg3 shares corners with 10 Hg (Hg–P/I–Hg 102 to 134°).", "The formation energy is relative to solid Hg, black P (measured enthalpies usually start from red P or else from white P, which lies higher) and solid I₂.", "No moments survive from a start with parallel spins.", "The band gap is direct, at Γ."], "on_the_method": {"known_error": "On compounds with a large volume per atom in our tests, it missed measured formation enthalpies by 0.06 eV per atom and volumes by 1.7% on average. Its competing phases and elements may have used any of our builds. Put on one zero, their energies agreed within 0.13 meV per atom in nine of ten, but about one magnetic run in fifty ended in another state."}}, "run_times": {"relaxation_and_ground_state": ["r²SCAN+rVV10 single point, 3 runs (7 atoms): from 8 s (32 k-points) to 23 s (45 k-points, spin-polarised) on 4 vCPUs (Intel Xeon), summing to 51 s.", "r²SCAN+rVV10 relaxation, 4 runs (7 atoms): from 18 s (36 k-points, 9 steps) to 44 s (45 k-points, 11 steps) on 4 vCPUs, summing to 1.9 min.", "r²SCAN+rVV10 relaxation (7 atoms, 150 k-points, 6 steps): 37 s on 16 vCPUs (Intel Xeon).", "r²SCAN+rVV10 single point with band energies (7 atoms, 36 k-points, bands at 102 k-points): 12 s on 16 vCPUs (Intel Xeon).", "r²SCAN+rVV10 single point with band energies (7 atoms, 36 k-points, bands at 17 k-points): 14 s on 4 vCPUs (Intel Xeon).", "r²SCAN+rVV10+SOC single point with band energies, 2 runs (7 atoms, 32 k-points): 14 s (with a search for the band edges over many further k-points) and 21 s (bands at 11 k-points) on 16 vCPUs (Intel Xeon).", "Together these used 34 vCPU-minutes."]}}